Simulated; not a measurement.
{"formula": "AlCrO3", "space_group": "R-3", "property": "Bader charges", "method": {"name": "r²SCAN+U (U = 1 eV on Cr), with Bader's analysis of the density", "program": "our DFT code", "known_error": "In our tests on over 100 crystals, our DFT code's and VASP's mean charges of an element differed by 0.01 e in the median, and by about 0.3 e at most, in perchlorates, where our DFT code's match a calculation with all the electrons."}, "notes": ["A Bader charge is not an oxidation state: in a salt it's usually smaller, and in an alloy it also counts how the atoms share the space.", "Our own script averages the atoms' charges, and gives any maximum of the density on a bond between two like atoms of a non-metal or metalloid to those atoms.", "The remaining notes are on the crystal's structure and ground state.", "In our tests on oxides, the gap in r²SCAN with a U missed measured ones by 0.5 eV on average, and was about as often too wide as too narrow.", "r²SCAN+U can choose the wrong magnetic order, or give one to a crystal that really has none."], "structure": {"cell": {"a": 4.856, "c": 13.397}, "sites": [["Cr", "6c", 0, 0, 0.1521], ["Al", "6c", 0, 0, 0.351], ["O", "18f", 0.0102, 0.3104, 0.2533]], "relaxed_in": "r²SCAN+U (U = 1 eV on Cr)", "starting_structure": "a guess, made by putting other elements into a known structure and scaling its cell"}, "values": {"mean_charges_e": {"Al": 2.59, "Cr": 1.87, "O": -1.49}, "mean_basin_volumes_Å3": {"Cr": 7.6, "Al": 3.2, "O": 11.6}}, "ground_state": {"method": "r²SCAN+U", "program": "our DFT code", "energy_above_hull_meV_per_atom": 12, "magnetic_order": "antiferromagnetic"}, "run_times": {"this_property": ["Our DFT code, r²SCAN+U single point with Bader charges (20 atoms, 256 k-points, spin-polarised): 14 s on 16 vCPUs (AMD EPYC)."]}}